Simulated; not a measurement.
{"formula": "BaIr2Sb2", "space_group": "P2_1/m", "property": "Bader charges", "method": {"name": "r²SCAN, with Bader's analysis of the density", "program": "our DFT code", "known_error": "In our tests on over 100 crystals, our DFT code's and VASP's mean charges of an element differed by 0.01 e in the median, and by about 0.3 e at most, in perchlorates, where our DFT code's match a calculation with all the electrons."}, "notes": ["Sites are numbered by element in the order of the structure's list, and are given only where an element's atoms differ by 0.05 e or more.", "A Bader charge is not an oxidation state: in a salt it's usually smaller, and in an alloy it also counts how the atoms share the space.", "Our own script averages the atoms' charges, and gives any maximum of the density on a bond between two like atoms of a non-metal or metalloid to those atoms.", "Electrons between the atoms, as in an electride, count as an atom's unless the density has a maximum there.", "The values leave out spin–orbit coupling."], "values": {"mean_charges_e": {"Ba": 1.28, "Ir": -0.99, "Sb": 0.34}, "charges_of_unlike_sites_e": {"Ir1": -1.14, "Ir2": -0.83}, "mean_basin_volumes_Å3": {"Ba": 24.1, "Ir": 24.3, "Sb": 21.8}}, "structure": {"cell": {"a": 4.767, "b": 4.687, "c": 10.411, "beta": 91.73}, "sites": [["Ba", "2e", 0.2408, 0.25, 0.2496], ["Ir", "2e", 0.2604, 0.25, 0.6195], ["Ir", "2e", 0.8128, 0.25, 0.0061], ["Sb", "2e", 0.2926, 0.25, 0.8804], ["Sb", "2e", 0.7528, 0.25, 0.5012]], "relaxed_in": "r²SCAN", "starting_structure": "a calculated one, made by putting other elements into a structure from the Materials Project or the Crystallography Open Database and relaxing it with the learned potential PET-OMat"}, "ground_state": {"method": "r²SCAN", "program": "our DFT code", "energy_above_hull_meV_per_atom": 50, "magnetic_order": "none"}, "run_times": {"this_property": ["Our DFT code, r²SCAN single point with Bader charges (10 atoms, 384 k-points): 16 s on 16 vCPUs (AMD EPYC)."]}}